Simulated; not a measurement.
{"formula": "TiV5", "space_group": "Cmmm", "property": "a calculation that gave no result", "of": {"calculation": "the spins' linear response", "settings": {"transition": "Néel", "functional": "r2SCAN"}}, "method": {"name": "the spins' linear response, for the crystal as relaxed in r²SCAN", "program": "dft"}, "notes": ["The remaining notes are on the crystal's structure and ground state.", "r²SCAN can give a metal moments that are too large, or that the real one lacks, and can choose the wrong order.", "r²SCAN's large moments on V made several metals' volumes over 5% too large in our tests."], "structure": {"cell": {"a": 4.322, "b": 12.985, "c": 3.06}, "sites": [["Ti", "2a", 0, 0, 0], ["V", "2c", 0.5, 0, 0.5], ["V", "4i", 0, 0.3333, 0], ["V", "4j", 0, 0.1741, 0.5]], "relaxed_in": "r²SCAN", "starting_structure": "a calculated one from the Alexandria database"}, "ground_state": {"method": "r²SCAN", "program": "dft", "energy_above_hull_meV_per_atom": 18, "magnetic_order": "antiferromagnetic"}, "notes_on_the_results": {"notes": ["The calculation in r²SCAN gave no ordering temperature. The response couldn't be completed, as happens where a moment dies on the finer mesh or the state is unstable, so there are no values."]}, "run_times": {"this_calculation": ["r²SCAN single point (12 atoms, 120 k-points, spin-polarised, light settings): 15 s on 4 vCPUs (Intel Xeon).", "r²SCAN single point with exchange couplings, stopped by an error (12 atoms, 576 k-points, spin-polarised): 5.0 min on 16 vCPUs (AMD EPYC).", "Together these used 81 vCPU-minutes."]}}